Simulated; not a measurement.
{"formula": "CuZn2InS4", "space_group": "I-42m", "property": "Seebeck coefficient against doping and temperature", "of": {"carriers": "holes"}, "method": {"name": "Boltzmann equation at a constant relaxation time, on HSE06's bands with spin–orbit coupling, as our own script fitted them to its levels and r²SCAN's", "program": "The DFT code and BoltzTraP2 26.3.1"}, "notes": ["BoltzTraP2 interpolated the bands from 191 k-points that symmetry leaves distinct, and misses further points near the edges by about 1 meV.", "Each mass is that of one parabolic band with as many holes and the same conductivity or Seebeck coefficient.", "The values without an axis are for grains of all orientations side by side.", "While one sign of carrier conducts, the coefficient depends on how the relaxation time changes with energy, and not on its length. The second set of values has scattering in proportion to the density of states, which in doped crystals missed measurements by more, nearly always falling short, and sometimes had the wrong sign.", "Doping only moves the Fermi level in the static crystal's bands, which is crude at 10²¹ per cm³. Phonon drag and polarons are left out, and whether the crystal can be so doped or so heated isn't calculated.", "The remaining notes are on the crystal's structure and ground state.", "r²SCAN puts Cu's and Ag's filled d levels too high, so such a compound's gap is typically 0.6 to 1.1 eV too narrow, and can close."], "caution": "Some of these results are doubtful; see the notes after them.", "structure": {"cell": {"a": 5.454, "c": 10.958}, "sites": [["Cu", "2a", 0, 0, 0], ["Zn", "4d", 0, 0.5, 0.25], ["In", "2b", 0, 0, 0.5], ["S", "8i", 0.2362, 0.2362, 0.1286]], "relaxed_in": "r²SCAN", "starting_structure": "a calculated one from the Materials Project"}, "values": {"net_doping_per_cm3": [1e+18, 1e+19, 1e+20, 1e+21], "seebeck_coefficient_microvolt_per_K": {"300 K": [574, 378, 197, 77], "600 K": [692, 494, 301, 136], "900 K": [753, 555, 359, 176]}, "seebeck_coefficient_with_scattering_by_density_of_states_microvolt_per_K": {"300 K": [497, 302, 126, 38], "600 K": [608, 410, 221, 75], "900 K": [673, 475, 280, 110]}, "seebeck_coefficient_by_axis_microvolt_per_K": {"a": {"300 K": [572, 375, 194, 76], "600 K": [689, 491, 299, 136], "900 K": [752, 554, 358, 176]}, "c": {"300 K": [581, 385, 205, 78], "600 K": [698, 500, 307, 137], "900 K": [756, 558, 361, 176]}}, "conductivity_over_relaxation_time_1e18_per_ohm_m_s": {"300 K": [0.034, 0.33, 3.2, 28], "600 K": [0.029, 0.29, 2.9, 26], "900 K": [0.026, 0.26, 2.6, 24]}, "conductivity_over_relaxation_time_by_axis_1e18_per_ohm_m_s": {"a": {"300 K": [0.036, 0.35, 3.4, 28], "600 K": [0.03, 0.3, 3.0, 27], "900 K": [0.027, 0.27, 2.6, 24]}, "c": {"300 K": [0.029, 0.29, 2.8, 27], "600 K": [0.027, 0.27, 2.7, 25], "900 K": [0.025, 0.25, 2.5, 23]}}, "fermi_level_below_the_valence_band_top_eV": {"300 K": [-0.1, -0.04, 0.03, 0.16], "600 K": [-0.27, -0.15, -0.03, 0.14], "900 K": [-0.47, -0.3, -0.11, 0.1]}, "conductivity_mass_in_electron_masses": {"300 K": [0.84, 0.84, 0.88, 1.0], "600 K": [0.96, 0.96, 0.98, 1.1], "900 K": [1.1, 1.1, 1.1, 1.2]}, "seebeck_mass_in_electron_masses": {"300 K": [1.9, 1.9, 2.0, 2.7], "600 K": [2.3, 2.3, 2.4, 2.7], "900 K": [2.5, 2.5, 2.5, 2.6]}, "highest_power_factor_over_relaxation_time_1e10_W_per_m_K2_s": {"300 K": 17, "600 K": 48, "900 K": 74}, "doping_at_that_power_factor_per_cm3": {"300 K": 7e+20, "600 K": 1e+21, "900 K": 1e+21}, "seebeck_coefficient_at_that_power_factor_microvolt_per_K": {"300 K": 93, "600 K": 136, "900 K": 176}, "with_a_coefficient_of_at_least_100_microvolt_per_K": {"highest_power_factor_over_relaxation_time_1e10_W_per_m_K2_s": {"300 K": 17}, "doping_at_that_power_factor_per_cm3": {"300 K": 6e+20}, "seebeck_coefficient_at_that_power_factor_microvolt_per_K": {"300 K": 101}}, "gap_of_these_bands_eV": 2.04}, "ground_state": {"method": "r²SCAN", "program": "dft", "energy_above_hull_meV_per_atom": 5, "magnetic_order": "none"}, "notes_on_the_results": {"notes": ["The bands are r²SCAN's, corrected by a fit to HSE06's own levels at 47 k-points. Near the edges the fit misses a point that is left out of it by about 2 meV, on average.", "The bands have a gap of 2.04 eV, against a gap of 1.17 eV in r²SCAN with spin–orbit coupling.", "Within 0.3 eV of their top, the valence bands have maxima at Γ (one valley, shared by 2 bands) and at Γ (one valley, 0.12 eV lower).", "The highest power factor is sought among the dopings of 10¹⁷ to 10²¹ per cm³ that give the coefficient the carriers' own sign, and leave the Fermi level within 0.5 eV of the gap. At 600 and 900 K it is still rising at one of those limits. At 300 K its coefficient is under 100 μV/K in size, so the carriers' own conduction of heat would leave a poor thermoelectric."], "on_the_method": {"known_error": "In our only tests with gaps over 1 eV in r²SCAN, on three oxides and TiCoSb, whose gaps reach 2.2 eV, it fell short of all 14 measured coefficients, typically by a third."}}, "run_times": {"this_property": ["r²SCAN+SOC single point with band energies, 4 runs (8 atoms, 75 k-points): from 8 s (bands at 40 k-points) to 58 s (bands at 85 k-points) on 16 vCPUs, summing to 97 s.", "r²SCAN+SOC single point with band energies, 2 runs (8 atoms, 75 k-points): 10 s (bands at 8 k-points) and 20 s (bands at 3 k-points) on 4 vCPUs (AMD EPYC).", "Gaussian-process model of a hybrid's correction to the bands, 3 runs: 1 to 2 s each on 4 vCPUs (Intel Xeon), summing to 4 s.", "HSE06+SOC single point with band energies, 2 runs (8 atoms, 32 k-points, light settings): 2.4 min (bands at 17 k-points) and 3.2 min (bands at 22 k-points) on 16 vCPUs (AMD EPYC).", "BoltzTraP2, band interpolation and Boltzmann transport (8 atoms, 10 bands, 191 irreducible k-points): 9 s on 4 vCPUs (Intel Xeon).", "BoltzTraP2, band interpolation and search for valleys (8 atoms, 10 bands, 191 irreducible k-points): 9 s on 4 vCPUs (Intel Xeon).", "Together these used 2.0 vCPU-hours."]}}